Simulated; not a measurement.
{"formula": "K2Na2CeS4", "space_group": "C2/m", "property": "band gap", "method": {"name": "HSE06, without phonons or spin–orbit coupling, but for the values that name the coupling", "program": "dft", "known_error": "In our three tests on gaps that end in an empty f level, HSE06 without spin–orbit coupling lay 0 to 1.1 eV above the measured optical gap."}, "notes": ["HSE06's band edges were sought on its k-mesh, at points where the ground state's bands lie at or near their edges, and where its own levels pointed to a narrower gap. So a place that symmetry doesn't fix is usually taken from those bands, and is only rough.", "The change that spin–orbit coupling makes to the gap is from HSE06 made self-consistent with it.", "Coordinates of k are in the reciprocal axes of the conventional cell.", "The remaining notes are on the crystal's structure and ground state.", "r²SCAN leaves the 4f electron of trivalent Ce at the Fermi level, which can make an insulator a metal. A partly filled 4f shell has several states in r²SCAN, and a calculation can end in one that is up to 0.1 eV per atom above the lowest."], "caution": "The crystal's structure or ground state is in some doubt; see the notes after the results.", "structure": {"cell": {"a": 14.642, "b": 4.261, "c": 10.433, "beta": 127.14}, "sites": [["K", "4i", 0.1773, 0, 0.7943], ["Na", "4i", 0.3518, 0, 0.6195], ["Ce", "2a", 0, 0, 0], ["S", "4i", 0.2107, 0, 0.2875], ["S", "4i", 0.4329, 0, 0.1015]], "relaxed_in": "r²SCAN+rVV10", "starting_structure": "a calculated one from the Alexandria database"}, "values": {"band_gap_eV": 2.19, "gap_type": "indirect", "valence_top_at": "near k = (0.4, 0, 0.3)", "conduction_bottom_at": "zone-boundary point k = (0.5, 0.5, −0.5)", "least_direct_gap_eV": 2.43, "least_direct_gap_at": "near k = (1, 0.42, 0)", "band_gap_with_spin_orbit_eV": 2.09, "least_direct_gap_with_spin_orbit_eV": 2.3}, "ground_state": {"method": "r²SCAN+rVV10", "program": "dft", "energy_above_hull_meV_per_atom": 54, "band_gap_eV": 1.29, "magnetic_order": "none"}, "notes_on_the_results": {"notes": ["The remaining notes are on the crystal's structure and ground state.", "Its Ce comes out tetravalent, with no moment, which is doubtful in a compound without N, O, F or Cl: in our tests Ce was trivalent in all 30 such compounds that had a gap and a measured structure, though most of their formulas ask for that. So the real crystal, if it exists, may have moments on Ce, and then a narrower gap or none, whatever the method's usual error."]}, "run_times": {"this_property": ["HSE06 single point with band energies, 2 runs (9 atoms): 35 s (24 k-points, bands at 5 k-points) and 3.3 min (81 k-points, bands at 7 k-points) on 16 vCPUs.", "r²SCAN+SOC single point with band energies (9 atoms, 24 k-points, with a search for the band edges over many further k-points): 11 s on 16 vCPUs (Intel Xeon).", "HSE06+SOC single point with band energies (9 atoms, 24 k-points, bands at 4 k-points): 4.5 min on 16 vCPUs (Intel Xeon).", "r²SCAN single point, 2 runs (9 atoms): 5 s (40 k-points) and 11 s (160 k-points) on 4 vCPUs (AMD EPYC).", "r²SCAN single point with band energies (9 atoms, 40 k-points, bands at 100 k-points): 7 s on 16 vCPUs (Intel Xeon).", "r²SCAN single point with band energies (9 atoms, 40 k-points, bands at 71 k-points): 12 s on 4 vCPUs (AMD EPYC).", "Together these used 2.3 vCPU-hours."]}}